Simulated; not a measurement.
{"molecule": "Ru(OH)", "what": "How hydroxoruthenium ionises, takes up an electron and breaks into ions, in the gas", "formula": "HORu", "ligands": {"OH": "hydroxo"}, "about": "Each species is calculated as one molecule in vacuum, in its lowest form found. Molecules are chosen to fill series, and some have never been made.", "series": ["The ions of M(OH), in the gas", "The ions of RuX, in the gas", "The ions of RuOₙ(OH), in the gas", "The ions of RuFₙ(OH), in the gas", "The ions of RuClₙ(OH), in the gas", "The ions of Ru(OH)ₙ, in the gas", "Ions by the loss of OH from M(OH), in the gas", "Ions by the loss of X from RuX, in the gas", "Ions by the loss of OH from RuOₙ(OH), in the gas", "Ions by the loss of OH from RuFₙ(OH), in the gas", "Ions by the loss of OH from RuClₙ(OH), in the gas", "Ions by the loss of OH from Ru(OH)ₙ, in the gas"], "method": {"program": "PySCF 2.15.1, with density fitting. Our own code converges most of its orbitals, by direct minimisation, moves the atoms, and does some of its sums in a faster order.", "structures": "Relaxed in ωB97X-D3(BJ) and def2-TZVP (def2-SVP on C and H past 12 atoms), with core potentials beyond Kr, and with diffuse s and p functions for an anion. Differences of its forces gave the harmonic vibrations. Hirshfeld's charges and spins rest on spherical, spin-restricted Hartree–Fock atoms in their ground configurations, with fractional fillings.", "search": "A neutral's shapes, conformers and spins were searched with the learned potential OrbMol-v2, and then with DFT. Each ion was relaxed in its likely spins, first in def2-SVP, from the neutral's structure, from forms that the potential proposed and, with up to 8 atoms, from stretched and bent ones. It's the lowest form that any start reached, even if its bonds changed. Other isomers weren't searched for, and may lie lower.", "energies": "Differences of single points on those structures, with all electrons and scalar relativity (X2C), in x2c-TZVPPall with diffuse s, p and d functions (on H, x2c-TZVPall with a diffuse s). Each electronic state is the lowest found in ωB97X-D3(BJ), and the other methods start from it. Open shells are unrestricted, and so is a singlet where that was found to lower it. The main method is ωB97M-V, whose VV10 term is added after convergence, and B2GP-PLYP is a double hybrid. Each species has the spin that is lowest in ωB97M-V, unless all three other functionals put another lower. PBE0, and r²SCAN more so, tend to spread a hole or an extra electron too widely, which makes such ions too stable. An anion counts only if it holds its electron, in ωB97M-V and at its own structure, since the energy of one that doesn't depends on the basis.", "CCSD(T)": "On BHandHLYP's determinant of the same state, in x2c-QZVPPall with diffuse s to f functions (on H, x2c-TZVPPall with diffuse s and p). The empty orbitals are cut to the natural ones with fillings over about 10⁻⁴, and MP2 adds the rest. The valence is correlated, with the outer core of groups 1 to 12 and the filled d shell of groups 13 and 14. It isn't extrapolated to a complete basis.", "shared_terms": "Every method's value includes the same spin–orbit shift, from two-component X2C with Boettger's screening, in a split-valence basis, with 30% exact and 70% non-collinear Slater exchange, whose spin part is scaled where a transition metal's spin would otherwise change. In tests that scaling itself lowered a state by up to 0.14 eV (2% of an ionisation energy), and which states had it isn't recorded. The shift can also miss much of a degenerate level's lowering, which matters most in small radicals of heavy metals. Adiabatic values and thresholds are for 0 K, with the same unscaled zero-point energies. Vertical ones have none. An affinity is positive where the anion lies below the neutral.", "neutrals_whose_search_was_refined_in_PBE0-D3(BJ)_in_dft": ["OH"]}, "checks_against_measurements": ["On 24 measured vertical ionisation energies of transition metals' compounds (d⁰ and d¹⁰ halides and oxides, metallocenes and two carbonyls), ωB97M-V is off by a mean of 0.22 eV (2.3%), which passes the limit of 5% that was set beforehand, as do its trends. It had no case like this one, so this counts as unchecked.", "On 23 measured adiabatic ionisation energies of transition metals' compounds (small oxides, carbonyls, Cp compounds and three monofluorides), ωB97M-V is off by a mean of 0.22 eV (2.9%), which passes the limit of 5% that was set beforehand, as do its trends. It had no case like this one, so this counts as unchecked.", "On 36 measured adiabatic electron affinities of transition metals' compounds (mostly oxides and carbonyls, with only two halides), ωB97M-V is off by a mean of 0.20 eV (9.8%), which passes the limit of 12% that was set beforehand, as do its trends. It had no case like this one, so this counts as unchecked.", "On 14 measured vertical detachment energies (two thirds of them of metal halides' closed-shell anions), ωB97M-V is off by a mean of 0.13 eV (2.7%), but that is too few to judge. It gave no value for 1 more. Its mean signed error is -2.0%, and its largest is 0.22 eV. Its differences between related molecules are 17% off, and 5 of the 5 that are clearly not zero have the right sign. The other methods' mean errors are PBE0-D3(BJ) 11.1% on 14, r²SCAN-D4 15.0% on 14, B2GP-PLYP-D3(BJ) 5.4% on 14, CCSD(T) 1.2% on 14.", "On 16 measured thresholds of dissociative ionisation (of halomethanes, three hydrides and three carbonyls), ωB97M-V is off by a mean of 0.25 eV (2.1%), which passes the limit of 3% that was set beforehand, as do its trends. It had no case like this one, so this counts as unchecked.", "Vertical affinities and the other thresholds have no check of their own."], "check_of_the_search": "120 of these molecules, of up to 25 atoms, were drawn at random and calculated again from other starts, with twice the search. Of 63 main-group ones, 59 kept their ionisation energies and adiabatic affinity within 0.05 eV (about 0.5% of an ionisation energy), and in 1 a value changed by over 0.2 eV or only one search found the ion. Of 57 with a transition metal, 54 kept their ionisation energies and adiabatic affinity within 0.05 eV (about 0.5% of an ionisation energy), and in none a value changed by over 0.2 eV or only one search found the ion.", "check_in_a_second_code": "Psi4 1.11 repeated ωB97M-V's single points for 56 small molecules drawn at random, from its own first guess and with no search for the electronic state. Of 99 adiabatic ionisation energies and affinities, 88 agree within 0.02 eV (about 0.2% of an ionisation energy, or 1% of an affinity), and 9 differ by over 0.1 eV. In 8 of those Psi4's total energies are the higher, as they would be if it stopped in a higher state. The median difference is 0.3 meV. ", "doubts": ["One determinant may give only part of the spin–orbit lowering of the free Ru, so thresholds that produce it may be too high.", "One determinant may give only part of the spin–orbit lowering of the free Ru⁺, so thresholds that produce it may be too high.", "One determinant may give only part of the spin–orbit lowering of the free Ru⁻, so thresholds that produce it may be too high.", "Some of these results are doubtful; see the notes after them."], "ionisation": {"vertical_ionisation_energy": {"eV": {"ωB97M-V": 7.8, "PBE0-D3(BJ)": 7.73, "r²SCAN-D4": 7.71, "B2GP-PLYP-D3(BJ)": 7.72, "CCSD(T)": 7.67}, "agreement": "They agree on its sign, and span 0.13 eV (2% of ωB97M-V's).", "of_which_eV": {"spin–orbit": 0.12}}, "adiabatic_ionisation_energy": {"eV": {"ωB97M-V": 7.68, "PBE0-D3(BJ)": 7.62, "r²SCAN-D4": 7.63, "B2GP-PLYP-D3(BJ)": 7.62, "CCSD(T)": 7.59}, "agreement": "They agree on its sign, and span 0.09 eV (1% of ωB97M-V's).", "of_which_eV": {"zero-point": -0.01, "spin–orbit": 0.12}}, "the_ion's_relaxation_from_the_neutral's_structure_in_ωB97M-V_eV": -0.1, "the_orbital_that_is_emptied_in_ωB97M-V": {"percent_on": {"Ru 4d": 90}, "rms_radius_Å": 1.2, "without_that_electron_it_is_a": "quintet"}}, "attachment": {"vertical_electron_affinity": {"eV": {"ωB97M-V": 0.72, "PBE0-D3(BJ)": 0.8, "r²SCAN-D4": 0.95, "B2GP-PLYP-D3(BJ)": 0.88, "CCSD(T)": 1.13}, "agreement": "They agree on its sign, and span 0.41 eV (57% of ωB97M-V's).", "of_which_eV": {"spin–orbit": -0.11}}, "adiabatic_electron_affinity": {"eV": {"ωB97M-V": 0.84, "PBE0-D3(BJ)": 0.9, "r²SCAN-D4": 1.05, "B2GP-PLYP-D3(BJ)": 0.99, "CCSD(T)": 1.24}, "agreement": "They agree on its sign, and span 0.40 eV (48% of ωB97M-V's).", "of_which_eV": {"zero-point": 0.02, "spin–orbit": -0.11}}, "anion's_vertical_detachment_energy": {"eV": {"ωB97M-V": 0.89, "PBE0-D3(BJ)": 0.98, "r²SCAN-D4": 1.14, "B2GP-PLYP-D3(BJ)": 1.05, "CCSD(T)": 1.28}, "agreement": "They agree on its sign, and span 0.39 eV (44% of ωB97M-V's).", "of_which_eV": {"spin–orbit": -0.12}}, "the_ion's_relaxation_from_the_neutral's_structure_in_ωB97M-V_eV": -0.1, "the_extra_electron's_orbital_in_the_relaxed_anion_in_ωB97M-V": {"percent_on": {"Ru 5s": 62, "Ru 4d": 12, "O 2p": 8, "beyond the free atoms' filled and partly filled shells": 16}, "rms_radius_Å": 2.2, "without_that_electron_it_is_a": "quartet"}}, "breaking": {"a_threshold_is": "The least energy that an electron has to bring, for two parts at rest in their lowest forms. An ion can appear later than that, since no barrier or rate of breaking is calculated, and attachment happens only at the molecule's resonances, which aren't calculated either. A negative threshold means that the step gives out energy. To break a bond into neutrals or an ion pair, an electron usually has to excite the molecule first, which can take several eV more than the energy given. Only the breaks that are listed were calculated, and another, such as one within a ligand or the loss of H2 or HX, may need less.", "breaks": [{"parts": [{"species": "Ru", "name": "ruthenium atom", "spins": {"Ru": "quintet", "Ru⁺": "quartet", "Ru⁻": "quartet"}, "in_ωB97M-V_eV": {"adiabatic ionisation energy": 6.88, "adiabatic electron affinity": 0.95}}, {"species": "OH", "name": "hydroxyl radical", "spins": {"OH": "doublet", "OH⁺": "triplet", "OH⁻": "singlet"}, "in_ωB97M-V_eV": {"adiabatic ionisation energy": 12.98, "adiabatic electron affinity": 1.7}}], "thresholds": [{"bond dissociation energy at 0 K": "Ru(OH) → Ru + OH", "eV": {"ωB97M-V": 3.45, "PBE0-D3(BJ)": 3.19, "r²SCAN-D4": 3.35, "B2GP-PLYP-D3(BJ)": 3.26, "CCSD(T)": 3.26}, "agreement": "They agree on its sign, and span 0.26 eV (8% of ωB97M-V's).", "of_which_eV": {"zero-point": -0.09, "spin–orbit": 0.12}}, {"dissociative ionisation": "e⁻ + Ru(OH) → Ru⁺ + OH + 2 e⁻", "eV": {"ωB97M-V": 10.33, "PBE0-D3(BJ)": 10.5, "r²SCAN-D4": 10.86, "B2GP-PLYP-D3(BJ)": 10.41, "CCSD(T)": 10.47}, "agreement": "They agree on its sign, and span 0.53 eV (5% of ωB97M-V's).", "of_which_eV": {"zero-point": -0.09, "spin–orbit": -0.02}, "dissociation_energy_of_Ru(OH)⁺_into_these_in_ωB97M-V_eV": 2.65}, {"dissociative ionisation": "e⁻ + Ru(OH) → Ru + OH⁺ + 2 e⁻", "eV": {"ωB97M-V": 16.43, "PBE0-D3(BJ)": 16.15, "r²SCAN-D4": 16.34, "B2GP-PLYP-D3(BJ)": 16.19, "CCSD(T)": 16.18}, "agreement": "They agree on its sign, and span 0.28 eV (2% of ωB97M-V's).", "of_which_eV": {"zero-point": -0.13, "spin–orbit": 0.12}, "dissociation_energy_of_Ru(OH)⁺_into_these_in_ωB97M-V_eV": 8.74}, {"dissociative attachment": "e⁻ + Ru(OH) → Ru⁻ + OH", "eV": {"ωB97M-V": 2.5, "PBE0-D3(BJ)": 2.42, "r²SCAN-D4": 2.51, "B2GP-PLYP-D3(BJ)": 2.4, "CCSD(T)": 2.23}, "agreement": "They agree on its sign, and span 0.28 eV (11% of ωB97M-V's).", "of_which_eV": {"zero-point": -0.09, "spin–orbit": 0.12}, "dissociation_energy_of_Ru(OH)⁻_into_these_in_ωB97M-V_eV": 3.34}, {"dissociative attachment": "e⁻ + Ru(OH) → Ru + OH⁻", "eV": {"ωB97M-V": 1.75, "PBE0-D3(BJ)": 1.61, "r²SCAN-D4": 1.74, "B2GP-PLYP-D3(BJ)": 1.52, "CCSD(T)": 1.48}, "agreement": "They agree on its sign, and span 0.27 eV (15% of ωB97M-V's).", "of_which_eV": {"zero-point": -0.09, "spin–orbit": 0.12}, "dissociation_energy_of_Ru(OH)⁻_into_these_in_ωB97M-V_eV": 2.58}, {"ion pair": "e⁻ + Ru(OH) → Ru⁺ + OH⁻ + e⁻", "eV": {"ωB97M-V": 8.63, "PBE0-D3(BJ)": 8.92, "r²SCAN-D4": 9.25, "B2GP-PLYP-D3(BJ)": 8.67, "CCSD(T)": 8.69}, "agreement": "They agree on its sign, and span 0.62 eV (7% of ωB97M-V's).", "of_which_eV": {"zero-point": -0.09, "spin–orbit": -0.02}}]}], "notes": ["In ωB97M-V the lowest dissociative ionisation here is e⁻ + Ru(OH) → Ru⁺ + OH + 2 e⁻, at 10.33 eV. It's the lowest in the other methods too.", "In ωB97M-V the lowest dissociative attachment here is e⁻ + Ru(OH) → Ru + OH⁻, at 1.75 eV. It's the lowest in the other methods too."]}, "structures": [{"species": "Ru(OH)", "spin": "quartet", "⟨S²⟩_in_ωB97M-V": 3.76, "spins_relaxed": ["doublet", "quartet", "sextet"], "starts_relaxed": {"by the learned potential": 30, "by DFT": 15}, "in_ωB97X-D3(BJ)": {"parts": [{"part": "Ru", "count": 1, "Hirshfeld_charge_e": 0.28, "Hirshfeld_spin": 2.85}, {"part": "OH", "count": 1, "distances_Å": {"Ru–O": 1.905}, "Hirshfeld_charge_e": -0.28, "Hirshfeld_spin": 0.15}], "zero_point_energy_eV": 0.322, "harmonic_wavenumbers_cm⁻¹": "591 745 3856", "atoms_Å": "Ru 0.000 0.000 0.000; O 0.670 -0.274 1.763; H 1.293 -0.997 1.878"}}, {"species": "Ru(OH)⁺", "spin": "quintet", "⟨S²⟩_in_ωB97M-V": 6.01, "spins_relaxed": ["singlet", "triplet", "quintet", "septet"], "starts_relaxed": {"by the learned potential": 36, "by DFT": 12}, "in_ωB97X-D3(BJ)": {"parts": [{"part": "Ru", "count": 1, "Hirshfeld_charge_e": 1.03, "Hirshfeld_spin": 3.5}, {"part": "OH", "count": 1, "distances_Å": {"Ru–O": 1.821}, "Hirshfeld_charge_e": -0.03, "Hirshfeld_spin": 0.5}], "zero_point_energy_eV": 0.308, "harmonic_wavenumbers_cm⁻¹": "404 751 3813", "atoms_Å": "Ru 0.000 0.000 0.000; O 0.759 -0.410 1.603; H 1.395 -1.024 1.994"}}, {"species": "Ru(OH)⁻", "spin": "quintet", "⟨S²⟩_in_ωB97M-V": 6.02, "spins_relaxed": ["singlet", "triplet", "quintet"], "electronic_energies_of_other_low_spins_over_this_one_eV": {"triplet": {"ωB97M-V": 0.1, "PBE0-D3(BJ)": 0.19, "r²SCAN-D4": 0.23, "B2GP-PLYP-D3(BJ)": 0.29, "note": "This is a mixture of spins (⟨S²⟩ is 2.56 in ωB97M-V), so the pure triplet's gap may differ much."}}, "starts_relaxed": {"by the learned potential": 42, "by DFT": 15}, "in_ωB97X-D3(BJ)": {"parts": [{"part": "Ru", "count": 1, "Hirshfeld_charge_e": -0.56, "Hirshfeld_spin": 3.8}, {"part": "OH", "count": 1, "distances_Å": {"Ru–O": 2.02}, "Hirshfeld_charge_e": -0.44, "Hirshfeld_spin": 0.2}], "zero_point_energy_eV": 0.301, "harmonic_wavenumbers_cm⁻¹": "471 512 3868", "atoms_Å": "Ru 0.000 0.000 0.000; O 0.698 -0.222 1.883; H 1.288 -0.977 1.964"}}], "notes_on_the_results": {"doubts": ["ωB97M-V is 0.41 eV from CCSD(T) for the vertical electron affinity (and over 0.35 eV for the anion's vertical detachment energy and the adiabatic electron affinity), so the main value is unsure.", "The triplet of Ru(OH)⁻ lies too close to its quintet to be sure of its spin.", "In r²SCAN-D4, Ru(OH)⁻ at the neutral's structure slid away from the electronic state that it started in.", "The lowest state of Ru(OH)⁻ at the neutral's structure differs from the neutral's by more than one electron's orbital, so a spectrum's first strong band may be another's.", "The lowest state of Ru(OH) at the anion's structure differs from the anion's by more than one electron's orbital, so a spectrum's first strong band may be another's."]}, "run_times": ["search over shapes, conformers and spins, with the learned potential OrbMol-v2 (3 atoms): 13 s on 4 vCPUs (AMD EPYC).", "ωB97X-D3(BJ) relaxations of a neutral species, with its vibrations, and its single points in four functionals and with spin–orbit coupling, and its ions at that structure, its Hartree–Fock orbitals and its dipole in small fields, in PySCF, 3 runs (1 to 3 atoms): 21 to 495 s each on 4 vCPUs (AMD EPYC).", "CCSD(T) in a quadruple-zeta basis, in PySCF, 3 runs (3 atoms): 93 to 252 s each on 8 vCPUs (AMD EPYC, Intel Xeon).", "search over the ions' shapes, conformers and spins, with the learned potential OrbMol-v2 (3 atoms): 16 s on 4 vCPUs (AMD EPYC).", "ωB97X-D3(BJ) relaxations of a cation, with its vibrations, and its single points in four functionals and with spin–orbit coupling, in PySCF, 3 runs (1 to 3 atoms): 16 to 346 s each on 4 vCPUs (AMD EPYC).", "ωB97X-D3(BJ) relaxations of an anion, with its vibrations, and its single points in four functionals and with spin–orbit coupling, in PySCF, 3 runs (1 to 3 atoms): 16 to 382 s each on 4 vCPUs (AMD EPYC).", "CCSD(T) in a quadruple-zeta basis, in PySCF, 6 runs (1 to 2 atoms): 8 to 47 s each on 4 vCPUs (AMD EPYC)."]}